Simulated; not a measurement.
{"formula": "YMnIr", "space_group": "Imma", "property": "magnetocrystalline anisotropy and orbital moments", "method": {"name": "r²SCAN with spin–orbit coupling, in the projected form, by second variation, summed by tetrahedra, without the spins' canting", "program": "dft", "known_error": "On 20 ferromagnetic metals in our tests, given their measured structures and orders, it had the measured easy direction for 16 and the anisotropy constant within a factor of two for 10, but another order can reverse its sign. r²SCAN has no unique form for spins that can tilt. On 60 random magnets with small cells, in the DFT code but with smearing, older PAW data and coarser k-meshes, the spin–orbit part in its multicollinear form, which we trust less, differed from the projected form's by a median of 21%, and had the other sign for 6."}, "notes": ["With so heavy an element, second variation can be a third off a self-consistent result.", "The anisotropy is for 0 K, and includes the dipolar energy. We haven't tested the orbital moments against measurements.", "The remaining notes are on the crystal's structure and ground state.", "r²SCAN can give a metal moments that are too large, or that the real one lacks, and can choose the wrong order.", "r²SCAN's large moments on Mn made several metals' volumes over 5% too large in our tests."], "structure": {"cell": {"a": 5.133, "b": 5.625, "c": 7.461}, "sites": [["Y", "4e", 0, 0.25, 0.6268], ["Mn", "4c", 0.25, 0.25, 0.25], ["Ir", "4a", 0, 0, 0]], "relaxed_in": "r²SCAN", "starting_structure": "a calculated one, made by putting other elements into a structure from the Materials Project or the Crystallography Open Database and relaxing it with the learned potential PET-OMat"}, "values": {"anisotropy_constant_MJ_per_m3": 1.88, "anisotropy_energy_meV_per_magnetic_atom": 0.63, "easy_axis": "b", "hard_axis": "a", "direction_is_clear_of_the_k_point_error": true, "orbital_moments_μB": {"spins along b": {"Mn": 0.017}, "spins along c": {"Mn": 0.015}}}, "ground_state": {"method": "r²SCAN", "program": "dft", "energy_above_hull_meV_per_atom": 0, "magnetic_order": "antiferromagnetic"}, "notes_on_the_results": {"notes": ["In the calculated order, spins are opposed in all of the Mn–Mn pairs at 2.57 Å. The real crystal's pattern can be another.", "Spin–orbit coupling is added to the collinear state by second variation. In r²SCAN the spin moments within atomic spheres are Mn ±3.53 μB.", "The easiest direction is b. Spins along c cost 0.63 meV per magnetic atom more, and along a, the hardest, 1.48. The barrier between the first two is K = 1.88 MJ/m³, to within about 0.20 from the k-points and how they are summed.", "In meV per magnetic atom, the energy along c less that along b is made of +0.77 from spin–orbit coupling in second variation with smearing, −0.14 from removing the smearing and +0.00 from the dipolar fields between the atoms (without a sample's shape). Half the change in each element's spin–orbit energy is Y −0.03, Mn +0.12, Ir +0.25. That splits what two elements cause together equally between them, and would add up to the first part if second order were exact. Here the shares add up to +0.35, which is far from it, so they are at best a rough guide to which element causes the anisotropy.", "Orbital moments are means over a site's atoms, projected on orthogonalised (Löwdin) atomic orbitals, in second variation, and positive where parallel to the atom's spin.", "The dipolar part is summed over the spin density of the run without spin–orbit coupling. It leaves out each atom's field on itself, taking an atom to be all the points that lie nearest to it.", "In its projected form, r²SCAN sees the spin density only along the direction that is being tested, so a tilt of the spins away from that direction has no exchange field. Symmetry lets the spins cant when they lie along some of these directions. The projected form leaves out the energy of that canting, which can exceed the whole anisotropy, and reverse its sign.", "By the DFT code's own check, second variation's spin–orbit part may be off even in sign, through terms of higher order in the coupling or too coarse a k-mesh.", "The finest k-mesh has 10,368 points. The directions' energies are summed on it by tetrahedra, which have no smearing but converge more slowly with the k-mesh. The density, the spin and orbital moments and the elements' shares have a Gaussian smearing of 0.1 eV. The PAW data and the cutoff, of 627 eV, are the defaults of the DFT code."]}, "run_times": {"this_property": ["r²SCAN single point (6 atoms, 384 k-points, spin-polarised): 49 s on 4 vCPUs (Intel Xeon).", "NumPy and SciPy, dipolar sum over the spin density: 4 s on 4 vCPUs (Intel Xeon).", "r²SCAN single point with force-theorem magnetic anisotropy, continued from the converged state, 2 runs (6 atoms, 384 k-points, spin-polarised): 9.7 min (3,072-point k-mesh for the non-self-consistent bands) and 26 min (10,368-point k-mesh for the non-self-consistent bands) on 4 vCPUs (Intel Xeon).", "Together these used 2.4 vCPU-hours."]}}